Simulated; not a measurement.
{"formula": "MgMn2Sb4O12", "space_group": "P1", "property": "band gap", "method": {"name": "HSE06, without phonons or spin–orbit coupling, but for the values that name the coupling", "program": "dft", "known_error": "In our tests on eight chalcogenides of divalent manganese, HSE06 missed the measured gap by 0.3 eV on average, and was about 1 eV too narrow in the one oxide."}, "notes": ["The least direct gap is taken within one spin.", "Excitations within a partly filled d shell can absorb light far below this gap.", "That is with the moments along c, and is only an estimate, since a magnet's band edges may be other states in the two methods.", "Coordinates of k are in the reciprocal axes of the conventional cell.", "The remaining notes are on the crystal's structure and ground state.", "r²SCAN+U can choose the wrong magnetic order, or give one to a crystal that really has none."], "caution": "The crystal's structure or ground state is in some doubt; see the notes after the results.", "values": {"band_gap_eV": 2.72, "gap_type": "indirect", "valence_top_at": "zone-boundary point k = (0, 0.5, 0.5)", "conduction_bottom_at": "Γ", "least_direct_gap_eV": 2.9, "least_direct_gap_at": "Γ", "band_gap_with_spin_orbit_eV": 2.72, "sizes_of_the_largest_moments_within_atomic_spheres_μB": {"Mn": 4.16}}, "structure": {"cell": {"a": 6.367, "b": 6.115, "c": 6.918, "alpha": 71.71, "beta": 77.4, "gamma": 87.8}, "sites": [["Mg", "1a", -0.0069, -0.0212, 0.0218], ["Mn", "1a", 0.0669, 0.4149, 0.4944], ["Mn", "1a", 0.5996, 0.2929, 0.8404], ["Sb", "1a", 0.0235, 0.4808, 0.9946], ["Sb", "1a", 0.3272, 0.8578, 0.6644], ["Sb", "1a", 0.4313, 0.7499, 0.1636], ["Sb", "1a", 0.6779, 0.1714, 0.3521], ["O", "1a", 0.0149, 0.8086, 0.8036], ["O", "1a", -0.0007, 0.1691, 0.2211], ["O", "1a", 0.0621, 0.6417, 0.1903], ["O", "1a", 0.2609, 0.7337, 0.4538], ["O", "1a", 0.3512, 0.1792, 0.462], ["O", "1a", 0.3409, 0.5302, 0.8608], ["O", "1a", 0.3467, 0.9951, 0.9], ["O", "1a", 0.6448, 0.0138, 0.1333], ["O", "1a", 0.6387, 0.8637, 0.5613], ["O", "1a", 0.7033, 0.4518, 0.0978], ["O", "1a", 0.7379, 0.3285, 0.534], ["O", "1a", 0.9775, 0.3071, 0.8151]], "relaxed_in": "r²SCAN+U (U = 1.7 eV on Mn)", "starting_structure": "a calculated one from the Materials Project"}, "ground_state": {"method": "r²SCAN+U", "program": "dft", "energy_above_hull_meV_per_atom": 130, "band_gap_eV": 1.86, "band_gap_with_spin_orbit_eV": 1.87, "magnetic_order": "ferrimagnetic"}, "notes_on_the_results": {"notes": ["Both edges belong to the spin of the positive moments.", "Spin–orbit coupling doesn't change the gap in r²SCAN+U on this structure, and so is taken not to change HSE06's.", "The remaining notes are on the crystal's structure and ground state.", "The crystal's relaxation moved far from the starting structure.", "Another structure of this formula, one from the Materials Project in space group P1 too but with its atoms arranged differently, lies 12 meV per atom below the crystal.", "Its opposed Mn moments are equal, as in an antiferromagnet, and it counts as ferrimagnetic only because no symmetry relates their sites."]}, "run_times": {"this_property": ["HSE06 single point with band energies (19 atoms, 36 k-points, bands at 7 k-points, spin-polarised): 69 s on 16 vCPUs (AMD EPYC)."]}}